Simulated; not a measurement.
{"formula": "MgNi2Cu3", "space_group": "P6/mmm", "property": "plasma frequency and Fermi velocity", "method": {"name": "r²SCAN", "program": "The DFT code and BoltzTraP2 26.3.1", "known_error": "In our tests on 28 metals, its plasma frequencies missed the measured ones by 13% in the median and were mostly too high, most of all in the magnets Fe and FeSn, at 1.7 and 2.6 times the measured."}, "notes": ["BoltzTraP2 interpolated the bands from 216 irreducible k-points. The sums over the Fermi surface are at 300 K, without spin–orbit coupling. The plasma frequency is Drude's, unscreened. All electrons are taken to have one mean free path λ, which isn't calculated. Correlations that make electrons heavier are left out."], "structure": {"cell": {"a": 4.734, "c": 4.016}, "sites": [["Mg", "1a", 0, 0, 0], ["Ni", "2c", "1/3", "2/3", 0], ["Cu", "3g", 0.5, 0, 0.5]], "relaxed_in": "r²SCAN", "starting_structure": "a calculated one from the Alexandria database"}, "values": {"plasma_frequency_eV": 4.88, "rms_fermi_velocity_1e5_m_per_s": 5.25, "resistivity_times_mean_free_path_1e-16_ohm_m2": 11.5, "lowest_plasma_frequency_eV": 4.46, "highest_plasma_frequency_eV": 5.08, "resistivity_times_mean_free_path_along_best_axis_1e-16_ohm_m2": 10.7, "resistivity_times_mean_free_path_along_worst_axis_1e-16_ohm_m2": 13.6}, "ground_state": {"method": "r²SCAN", "program": "dft", "energy_above_hull_meV_per_atom": 96, "magnetic_order": "none"}, "notes_on_the_results": {"notes": ["The plasma frequency is 5.08 eV in the ab plane and 4.46 along c, with a root mean square of 4.88. On their own k-mesh, these sums have 0.43 states per eV and atom at the Fermi level.", "The resistivity times λ is 10.7 × 10⁻¹⁶ Ω m² in the ab plane and 13.6 along c, with a harmonic mean of 11.5."]}, "run_times": {"this_property": ["r²SCAN single point with band energies, 3 runs (6 atoms, 810 k-points): from 11 s (bands at 98 k-points) to 19 s (bands at 320 k-points) on 4 vCPUs (Intel Xeon), summing to 42 s.", "BoltzTraP2, band interpolation and Boltzmann transport, 2 runs (6 atoms, 6 bands): 12 s (98 irreducible k-points) and 13 s (216 irreducible k-points) on 4 vCPUs (AMD EPYC).", "Together these used 4.5 vCPU-minutes."]}}